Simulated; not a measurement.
{"formula": "AgIn3As2Se2", "space_group": "P-4m2", "property": "phonon spectrum", "method": {"name": "harmonic phonons by finite displacements in r²SCAN+rVV10", "program": "The DFT code for the forces and phonopy 4.13 for the interpolation, with our own scripts for the force constants and sums", "known_error": "In our tests on crystals that r²SCAN makes metals without moments, the entropy at 298 K was typically 2% from the measured one and at worst 13% too low (13 crystals), the highest optical frequency at Γ, without any longitudinal shift, typically 4% and at worst 14% (14), and the zone's boundary wasn't tested."}, "notes": ["The force constants are from frozen waves at 7 distinct wavevectors, on a superlattice that is at least 12 Å across. The softest waves were calculated again with more k-points.", "The electrons are smeared by 0.15 eV, which weakens any anomaly that comes from the Fermi surface.", "The sums over the modes are given whether or not the crystal survives to each temperature, and leave out anharmonicity, thermal expansion and the electrons' part.", "The k-points can move a metal's low modes far: in our tests a denser mesh raised one by half in one metal, and made a large imaginary one real in another.", "An instability that the Fermi surface causes between the calculated wavevectors could be missed, as could a weak one to a uniform strain.", "The Debye temperature is that of a Debye spectrum with the same mean frequency, and can lie far from the usual one, which rests on the sound waves.", "The dispersion's lines are in the reciprocal axes of the conventional cell, and run from Γ up to the wave that doubles the primitive cell. A point with * is interpolated, which is least sure for the lowest branches, and can make a real mode imaginary.", "The remaining notes are on the crystal's structure and ground state.", "r²SCAN+rVV10 puts Cu's and Ag's filled d levels too high, so such a compound's gap is typically 0.6 to 1.1 eV too narrow, and can close."], "caution": "Some of these results are doubtful; see the notes after them.", "structure": {"cell": {"a": 4.267, "c": 12.253}, "sites": [["Ag", "1a", 0, 0, 0], ["In", "1d", 0, 0, 0.5], ["In", "2f", 0.5, 0.5, 0.2507], ["As", "2g", 0, 0.5, 0.375], ["Se", "2g", 0, 0.5, 0.8741]], "relaxed_in": "r²SCAN+rVV10", "starting_structure": "a calculated one, made by putting other elements into a structure from the Materials Project or the Crystallography Open Database and relaxing it with the learned potential PET-OMat"}, "values": {"has_imaginary_modes": false, "highest_frequency_cm-1": 236, "optical_frequencies_at_gamma_cm-1": [26, 26, 42, 42, 50, 50, 89, 91, 136, 147, 147, 189, 190, 190, 197, 217, 217, 218, 218, 225, 228], "frequencies_at_zone_boundary_cm-1": {"M": [17, 44, 44, 50, 58, 61, 68, 68, 122, 122, 153, 163, 163, 172, 178, 184, 193, 193, 194, 212, 219, 219, 225, 225], "Z": [18, 18, 27, 27, 38, 38, 45, 51, 51, 52, 112, 135, 147, 147, 187, 190, 190, 206, 217, 217, 218, 218, 228, 236], "A": [21, 48, 48, 54, 57, 58, 64, 64, 123, 123, 153, 163, 163, 171, 179, 182, 193, 193, 194, 214, 219, 219, 225, 226], "X": [22, 34, 35, 37, 44, 45, 61, 62, 104, 108, 135, 143, 148, 167, 180, 189, 193, 201, 208, 213, 215, 218, 226, 227], "R": [23, 39, 40, 42, 43, 45, 56, 59, 104, 109, 135, 139, 148, 168, 177, 189, 193, 204, 208, 214, 215, 218, 226, 226]}, "dispersion_cm-1": {"(ζ, 0, 0)": {"ζ = 0": [0, 0, 0, 26, 26, 42, 42, 50, 50, 89, 91, 136, 147, 147, 189, 190, 190, 197, 217, 217, 218, 218, 225, 228], "ζ = 1/8*": [18, 19, 29, 29, 39, 43, 50, 51, 57, 91, 93, 135, 148, 150, 185, 190, 194, 194, 217, 219, 219, 219, 223, 227], "ζ = 1/4*": [25, 31, 37, 39, 43, 50, 52, 63, 71, 101, 109, 135, 148, 157, 181, 189, 191, 200, 214, 217, 219, 219, 222, 228], "ζ = 3/8*": [24, 31, 39, 42, 43, 48, 54, 64, 92, 109, 127, 140, 148, 164, 180, 189, 190, 203, 209, 216, 216, 219, 223, 229], "ζ = 1/2": [22, 34, 35, 37, 44, 45, 61, 62, 104, 108, 135, 143, 148, 167, 180, 189, 193, 201, 208, 213, 215, 218, 226, 227]}, "(ζ, ζ, 0)": {"ζ = 0": [0, 0, 0, 26, 26, 42, 42, 50, 50, 89, 91, 136, 147, 147, 189, 190, 190, 197, 217, 217, 218, 218, 225, 228], "ζ = 1/8*": [21, 24, 30, 38, 47, 52, 54, 55, 62, 93, 96, 134, 150, 152, 182, 192, 192, 197, 216, 217, 219, 221, 222, 228], "ζ = 1/4*": [25, 35, 40, 46, 56, 56, 68, 75, 93, 105, 116, 136, 153, 162, 176, 183, 196, 202, 208, 213, 218, 223, 224, 233], "ζ = 3/8*": [21, 43, 46, 53, 55, 59, 69, 69, 116, 117, 142, 152, 154, 169, 178, 181, 194, 198, 206, 212, 218, 218, 226, 230], "ζ = 1/2": [17, 44, 44, 50, 58, 61, 68, 68, 122, 122, 153, 163, 163, 172, 178, 184, 193, 193, 194, 212, 219, 219, 225, 225]}, "(0, 0, ζ)": {"ζ = 0": [0, 0, 0, 26, 26, 42, 42, 50, 50, 89, 91, 136, 147, 147, 189, 190, 190, 197, 217, 217, 218, 218, 225, 228], "ζ = 1/8*": [7, 7, 13, 26, 26, 42, 42, 50, 50, 80, 99, 136, 147, 147, 188, 190, 190, 199, 217, 217, 218, 218, 224, 231], "ζ = 1/4*": [12, 12, 25, 26, 26, 40, 40, 51, 51, 70, 106, 136, 147, 147, 187, 190, 190, 203, 217, 217, 218, 218, 224, 234], "ζ = 3/8*": [17, 17, 27, 27, 37, 39, 39, 51, 51, 59, 111, 135, 147, 147, 187, 190, 190, 205, 217, 217, 218, 218, 226, 236], "ζ = 1/2": [18, 18, 27, 27, 38, 38, 45, 51, 51, 52, 112, 135, 147, 147, 187, 190, 190, 206, 217, 217, 218, 218, 228, 236]}}, "density_of_states": {"bin_width_cm-1": 20, "percent_of_modes": [0, 9, 18, 7, 2, 6, 5, 7, 6, 10, 17, 11]}, "mean_frequency_cm-1": 134, "mean_frequency_by_element_cm-1": {"Ag": 73, "In": 121, "As": 175, "Se": 145}, "debye_temperature_of_the_mean_frequency_K": 258, "widest_gap_cm-1": 0, "zero_point_energy_meV_per_atom": 25.0, "vibrational_free_energy_meV_per_atom": {"50 K": 23, "100 K": 17, "200 K": -10, "298 K": -48, "600 K": -207, "1000 K": -478}, "vibrational_entropy_J_per_K_mol_atoms": {"50 K": 8.1, "100 K": 17.8, "200 K": 32.1, "298 K": 41.5, "600 K": 58.5, "1000 K": 71.1}, "isochoric_heat_capacity_J_per_K_mol_atoms": {"50 K": 10.4, "100 K": 17.9, "200 K": 22.7, "298 K": 23.9, "600 K": 24.7, "1000 K": 24.8}, "isochoric_specific_heat_at_298_K_J_per_g_K": 0.251, "mean_on_site_force_constant_N_per_m": {"Ag": 50, "In": 131, "As": 157, "Se": 114}, "rms_displacement_along_one_axis_at_298_K_Å": {"Ag": 0.213, "In": 0.119, "As": 0.109, "Se": 0.139}, "rms_displacement_along_one_axis_at_0_K_Å": {"Ag": 0.059, "In": 0.043, "As": 0.043, "Se": 0.047}, "rms_displacement_by_axis_at_298_K_Å": {"Ag": {"c": 0.22, "perpendicular to c": 0.209}, "In": {"c": 0.123, "perpendicular to c": 0.116}, "As": {"c": 0.112, "perpendicular to c": 0.107}, "Se": {"c": 0.122, "perpendicular to c": 0.146}}}, "ground_state": {"method": "r²SCAN+rVV10", "program": "dft", "energy_above_hull_meV_per_atom": 11, "magnetic_order": "none"}, "notes_on_the_results": {"notes": ["The zone's boundary is listed only where a wave doubles the cell. The softest mode there has 71% of its kinetic energy on Ag and 25% on Se. Ag moves furthest.", "The spectrum has no gap wider than 6 cm⁻¹.", "It's calculated as a metal, without LO–TO splitting, so if the real crystal has a gap, the top of each band of modes may be too low."]}, "run_times": {"this_property": ["r²SCAN+rVV10 single point, 31 runs: from 46 s (8 atoms, 400 k-points) to 8.4 min (16 atoms, 200 k-points) on 4 vCPUs, summing to 2.0 h.", "r²SCAN+rVV10 single point, 41 runs: from 26 s (8 atoms, 400 k-points) to 4.6 min (16 atoms, 512 k-points) on 16 vCPUs, summing to 1.7 h.", "r²SCAN+rVV10 single point, 7 runs: from 4 s (8 atoms, 400 k-points) to 9 s (32 atoms, 100 k-points) on one H100 GPU, summing to 45 s.", "phonopy, phonon spectrum and thermal properties from given force constants (8 atoms): 2 s on 4 vCPUs (AMD EPYC).", "phonopy, phonon density of states from given force constants (8 atoms): 1 s on 4 vCPUs (Intel Xeon).", "phonopy, phonon dispersion from given force constants (8 atoms): 3 s on 4 vCPUs (AMD EPYC).", "Together these used 35 vCPU-hours and 45 s of an H100."]}}